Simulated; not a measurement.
{"formula": "Au3Zn4Ga", "space_group": "P4/mmm", "property": "Bader charges", "method": {"name": "r²SCAN, with Bader's analysis of the density", "program": "our DFT code", "known_error": "In our tests on over 100 crystals, our DFT code's and VASP's mean charges of an element differed by 0.01 e in the median, and by about 0.3 e at most, in perchlorates, where our DFT code's match a calculation with all the electrons."}, "notes": ["Sites are numbered by element in the order of the structure's list, and are given only where an element's atoms differ by 0.05 e or more.", "A Bader charge is not an oxidation state: in a salt it's usually smaller, and in an alloy it also counts how the atoms share the space.", "Our own script averages the atoms' charges, and gives any maximum of the density on a bond between two like atoms of a non-metal or metalloid to those atoms.", "Electrons between the atoms, as in an electride, count as an atom's unless the density has a maximum there.", "The values leave out spin–orbit coupling."], "values": {"mean_charges_e": {"Au": -0.66, "Zn": 0.45, "Ga": 0.17}, "charges_of_unlike_sites_e": {"Au1": -0.61, "Au2": -0.68, "Zn1": 0.59, "Zn2": 0.31}, "mean_basin_volumes_Å3": {"Au": 20.4, "Zn": 12.3, "Ga": 15.2}}, "structure": {"cell": {"a": 3.367, "c": 11.075}, "sites": [["Au", "1a", 0, 0, 0], ["Au", "2g", 0, 0, 0.2573], ["Zn", "2h", 0.5, 0.5, 0.1271], ["Zn", "2h", 0.5, 0.5, 0.3776], ["Ga", "1b", 0, 0, 0.5]], "relaxed_in": "r²SCAN", "starting_structure": "a calculated one from the Alexandria database"}, "ground_state": {"method": "r²SCAN", "program": "our DFT code", "energy_above_hull_meV_per_atom": 64, "magnetic_order": "none"}, "run_times": {"this_property": ["Our DFT code, r²SCAN single point with Bader charges (8 atoms, 726 k-points): 22 s on 4 vCPUs (AMD EPYC)."]}}